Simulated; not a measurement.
{"formula": "Li2UZrO6", "space_group": "R3", "property": "relaxed structure and formation energy", "method": {"name": "r²SCAN", "program": "dft", "known_error": "On compounds of Pa to Cm in our tests, with or without rVV10, it missed over 50 measured formation enthalpies by 0.07 to 0.08 eV per atom and 147 volumes by 2.2% on average. Its competing phases and elements may have used any of our builds. Put on one zero, their energies agreed within 0.13 meV per atom in nine of ten, but about one magnetic run in fifty ended in another state."}, "notes": ["A learned potential took the relaxation's first steps, and DFT finished it. No distortion of lower symmetry was looked for, except any that an order of spins or orbitals brings, so the crystal may be unstable against one.", "The values with spin–orbit coupling rest on a further run, with no atom moved. All the others leave it out. With Pa to Cm we haven't tested the coupling's effect on the formation energy against measurement, and it can differ much between functionals and between programs.", "The hull is built from a list of measured and predicted phases of these elements, in the same method. Most of those were relaxed by a learned potential and then loosely by DFT, which in a few left the potential's cell as it was.", "In our tests the cohesive energies of 22 transition metals missed by 0.4 eV per atom on average, and a compound carries its elements' errors in proportion.", "In our tests the cohesive energies of Th to Cm missed by up to 1 eV per atom.", "A label such as Li1 counts that element's sites, in the structure's order.", "The formation energy is relative to bcc Li, α-U, ω-Zr (lower in r²SCAN than its usual form) and O₂ molecules.", "Our list of phases has no other structure of this formula, so none was compared.", "Uranium has no stable isotope, so this crystal is radioactive.", "Where empty 5f levels set the gap, that in r²SCAN can be far narrower than a hybrid functional's, and we haven't tested it against measurement.", "With spin–orbit coupling a gap in r²SCAN is usually too narrow, so it needn't be nearer the real one than the gap without."], "values": {"formation_energy_eV_per_atom": -3.118, "energy_above_hull_meV_per_atom": 48, "cohesive_energy_eV_per_atom": 6.25, "band_gap_eV": 2.32, "gap_is_direct": false, "least_direct_gap_eV": 2.33, "density_g_per_cm3": 6.18, "volume_Å3_per_atom": 11.8, "magnetic_order": "none", "formation_energy_with_spin_orbit_eV_per_atom": -3.146, "band_gap_with_spin_orbit_eV": 2.08, "least_direct_gap_with_spin_orbit_eV": 2.1, "dimensions_of_bonding": 3, "is_polar": true, "nearest_neighbours_Å": {"Li–O": 1.98, "U–O": 2.07, "Zr–O": 2.08}, "neighbours": {"Li1": "6 O (3 at 2.00 and 3 at 2.45 Å) [LiO₆ octahedron, uneven bonds, angles 72 to 112°]", "Li2": "6 O (3 at 1.98 and 3 at 2.53 Å) [LiO₆ octahedron, uneven bonds, angles 69 to 113°]", "U": "6 O (3 at 2.07 and 3 at 2.09 Å) [UO₆ octahedron, angles 86 to 94°]", "Zr": "6 O (3 at 2.08 and 3 at 2.13 Å) [ZrO₆ octahedron, angles 85 to 95°]", "O1": "2 Li at 1.98 and 2.45 Å, 1 U at 2.07 Å and 1 Zr at 2.13 Å", "O2": "2 Li at 2.00 and 2.53 Å, 1 Zr at 2.08 Å and 1 U at 2.09 Å"}, "shortest_distances_of_other_pairs_Å": {"Li–Zr": 3.14, "Li–U": 3.15, "Li–Li": 3.85, "U–Zr": 3.89}, "lowest_mixture_of_other_formulas": [{"formula": "Li2UO4", "space_group": "Pnma", "share_of_atoms": 0.7, "formation_energy_eV_per_atom": -2.919, "structure_is_from": "the Materials Project"}, {"formula": "ZrO2", "space_group": "P2_1/c", "share_of_atoms": 0.3, "formation_energy_eV_per_atom": -3.742, "structure_is_from": "the Materials Project"}], "energy_above_that_mixture_meV_per_atom": 48}, "structure": {"cell": {"a": 5.314, "c": 14.478}, "sites": [["Li", "3a", 0, 0, 0], ["Li", "3a", 0, 0, 0.4938], ["U", "3a", 0, 0, 0.7151], ["Zr", "3a", 0, 0, 0.217], ["O", "9b", 0.0329, 0.3457, 0.7914], ["O", "9b", 0.0325, 0.6852, 0.2929]], "relaxed_in": "r²SCAN", "before_relaxation": {"source": "a calculated one from the Alexandria database", "space_group": "R3", "cell": {"a": 5.381, "c": 14.608}, "sites": [["Li", "3a", 0, 0, 0], ["Li", "3a", 0, 0, 0.492], ["U", "3a", 0, 0, 0.7125], ["Zr", "3a", 0, 0, 0.2148], ["O", "9b", 0.0358, 0.3445, 0.7886], ["O", "9b", 0.0359, 0.6876, 0.2907]]}}, "notes_on_the_results": {"notes": ["Through its 6 O, Li1 shares a face with 1 Zr, edges with 3 U, and corners with 6 Li (Li–O–Li 120 to 122°) and 3 Zr. Through its 6 O, Li2 shares a face with 1 U, edges with 3 Zr, and corners with 6 Li (Li–O–Li 120 to 122°) and 3 U. Through its 6 O, U shares a face with 1 Li, edges with 3 Li, and corners with 3 Li and 6 Zr. Through its 6 O, Zr shares a face with 1 Li, edges with 3 Li, and corners with 3 Li and 6 U.", "No moments survive from a start with parallel spins.", "The band gap is indirect, from a point near k = (0.32, −0.05, 0.67) to the zone-boundary point k = (0.5, 0, 0.5). At their nearest, the two edges' k-points lie 0.29 Å⁻¹ apart. The least direct gap lies at a point near k = (0.32, −0.05, 0.67). Here k is in the reciprocal axes of the conventional cell."]}, "run_times": {"relaxation_and_ground_state": ["The learned potential PET-OMat, first guess at the structure, which DFT may not use (10 atoms): 9 s on 4 vCPUs (AMD EPYC).", "r²SCAN single point, 3 runs (10 atoms): from 12 s (4×4×4 k-mesh) to 25 s (7×7×7 k-mesh) on 4 vCPUs (Intel Xeon), summing to 55 s.", "r²SCAN relaxation (10 atoms, 98 k-points, 10 steps): 88 s on 4 vCPUs (Intel Xeon).", "r²SCAN single point with band energies, 3 runs (10 atoms, 98 k-points): from 17 s (bands at 30 k-points) to 20 s (bands at 92 k-points) on 4 vCPUs (Intel Xeon), summing to 55 s.", "r²SCAN+SOC single point with band energies (10 atoms, 4×4×4 k-mesh, bands at 11 k-points): 22 s on 4 vCPUs (Intel Xeon).", "r²SCAN+SOC single point with band energies (10 atoms, 4×4×4 k-mesh, with a search for the band edges over many further k-points): 10 s on 16 vCPUs (Intel Xeon).", "Together these used 18 vCPU-minutes."]}}